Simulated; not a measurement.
{"formula": "GeN2", "space_group": "Pa-3", "property": "point defect", "of": {"defect": "N vacancy"}, "method": {"name": "DD-RSH-CAM supercell at one k-point, with the atoms held where r²SCAN left them after a search in PBEsol, and corrected for its size", "program": "VASP 6.6.1, with our DFT code for the band gap and the permittivities, and pydefect 0.10.1 for the correction", "known_error": "Seven anion vacancies' levels were 0.2 eV from measured ones on average."}, "notes": ["Charges from +3 to −3 were calculated, in a supercell of 108 atoms whose images lie 10.5 Å apart. There, at one mean-value k-point, away from Γ, VASP relaxed twelve defect structures with PBEsol, and then, with r²SCAN, the best at each charge that the defect held. A relaxation stops, often at its first step in the second functional, once it is predicted to gain under 4 meV more in the first or 8 meV in the second, and that gain is counted. One that runs out of steps may have up to 50 meV left. The size correction (after Kumagai and Oba) uses a static permittivity of 14.8.", "VASP then ran DD-RSH-CAM on four of the defect's structures and on the perfect cell, with the atoms held. Those are the states that were stable in r²SCAN or might become so, and the hybrid hasn't tested any other charge. The valence-band top is the perfect cell's highest level, moved by r²SCAN's step from its k-point to the true top, and the gap of 4.1 eV is DD-RSH-CAM's by our DFT code. DD-RSH-CAM's share of exact exchange falls from 100% at short range to 15% at long range, which is the inverse of the crystal's electronic permittivity, and is half way between at 0.3 Å.", "Only the nearest neighbours are listed, so longer bonds may be left out.", "The remaining notes are on the crystal's structure and ground state.", "The gap in r²SCAN is typically 20 to 30% too narrow, by our tests."], "structure": {"cell": {"a": 4.678}, "sites": [["Ge", "4a", 0, 0, 0], ["N", "8c", 0.4103, 0.4103, 0.4103]], "relaxed_in": "r²SCAN", "starting_structure": "a calculated one from the Open Quantum Materials Database"}, "values": {"host_band_gap_eV": 4.09, "stable_charges": null, "transition_levels": [{"charges": "+1/-1", "above_valence_band_eV": null, "below_conduction_band_eV": null}, {"charges": "-1/-3", "above_valence_band_eV": 3.07, "below_conduction_band_eV": 1.03}]}, "ground_state": {"method": "r²SCAN", "program": "our DFT code", "energy_above_hull_meV_per_atom": 325, "magnetic_order": "none"}, "notes_on_the_results": {"notes": ["The study in r²SCAN has these doubts. A separate search, for the crystal's doping limits, found this defect lower, with a formation energy at the valence-band top of 13.32 eV at a charge of −4. So which charges are stable isn't settled, nor is any level or energy that this undercuts. Whether a charge more positive than 0 is stable isn't known, since that turns on an energy that this method can't give. The hybrid ran only on its structures, so a level beside a charge of −4 isn't settled here either.", "As the Fermi level rises through the gap, the defect's charge seems to go from +1 to −1, then −3. (+1/−1) isn't settled: at a charge of 0, the search for a trapped hole found only one that has at most a quarter of its orbital on any one atom, and whose depth this method can't give. Such a carrier can still be a small polaron that one atom shares with its neighbours. By r²SCAN or r²SCAN+rVV10, with the self-interaction taken out, most that we examined had over two thirds of their orbital on seven atoms. Whatever that state's energy, the charges +1 and −1 cross 1.74 eV above the valence-band top and 2.35 eV below the conduction-band bottom, so the acceptor level is at least that deep. The charge of +1 may not be stable at all, since the state at a charge of 0 may lie lower. (−1/−3) lies 3.07 eV above the valence-band top and 1.03 eV below the conduction-band bottom. It takes more than one electron at once, but there the charge −2 lies 0.04 eV higher, so near that a negative U isn't shown.", "Counting from the valence-band top, the study from r²SCAN's energies, in HSE06's gap of 3.9 eV, has (+1/−1) unsettled at 1.56 eV; (−1/−2) at 2.93 eV; (−2/−3) at 2.96 eV. That puts (−1/−2) 0.93 eV and (−2/−3) 0.90 eV below HSE06's conduction-band bottom. Not all of that study's levels are settled.", "At a charge of +1, its nearest N (at first 1.45 Å away) moves about 0.15 Å inwards. At a charge of −1, its nearest N (at first 1.45 Å away) moves about 0.2 Å outwards. At a charge of −3, one Ge atom nearby moves 1.0 Å towards the site, and then has 5 N at 2.16 to 2.32 Å and 2 Ge at 2.48 to 2.51 Å."]}, "run_times": {"this_property": ["Our DFT code, r²SCAN DFPT permittivity and Born charges with their ground state (12 atoms, 5×5×5 k-mesh, further k-points of its own for the field's response): 14 s on 4 vCPUs (Intel Xeon Platinum 8259CL).", "Our DFT code, RPA@r²SCAN dielectric matrix at one q-point with its ground state (12 atoms, 4 k-points, 919 empty bands, 150 eV screening cutoff): 4 s on 16 vCPUs (AMD EPYC).", "Our DFT code, DD-RSH-CAM single point (12 atoms, 5×5×5 k-mesh): 13 s on 16 vCPUs (AMD EPYC).", "Our DFT code, DD-RSH-CAM's screened stand-in single point with band energies, 2 runs (12 atoms, 5×5×5 k-mesh): 30 s (bands at 2 k-points) and 33 s (bands at 1 k-point) on 16 vCPUs.", "Our DFT code, r²SCAN single point (12 atoms, 5×5×5 k-mesh): 8 s on 4 vCPUs (Intel Xeon).", "Our DFT code, HSE06 single point with band energies, 2 runs (12 atoms, 5×5×5 k-mesh): 10 s (bands at 1 k-point) and 20 s (bands at 2 k-points) on 16 vCPUs (Intel Xeon).", "Our DFT code, r²SCAN single point with band energies (12 atoms, 250 k-points, bands at 4 k-points): 6 s on 4 vCPUs (Intel Xeon 6975P-C).", "Our DFT code, r²SCAN DFPT Γ-point phonons, permittivity and Born charges with their ground state (12 atoms, 5×5×5 k-mesh, further k-points of its own for the field's response): 16 s on 16 vCPUs (AMD EPYC).", "pydefect, finite-size charge corrections, 30 runs: 1 to 3 s each on 4 vCPUs (AMD EPYC), summing to 69 s.", "Its runs, timed or not, include those on the perfect crystal, and the semilocal search for the defect's structures."]}}